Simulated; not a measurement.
{"formula": "KCa2(HPO4)(H2PO4)3·2H2O", "space_group": "P1", "property": "refractive index and optical absorption", "method": {"name": "r²SCAN by independent particles, moved to HSE06's gap, without excitons, local fields, phonons or spin–orbit coupling", "program": "dft", "known_error": "In our tests on 54 crystals with direct gaps over 1.2 eV, it missed the refractive index measured below the gap by 3% on average, while Abbe numbers were about a quarter too high, and absorption near the edge was often only half the measured."}, "notes": ["The onsets share the error of HSE06's gap. In our tests on 19 crystals other than halides to which it gave over 6 eV, HSE06 missed the measured gap, mostly an edge of absorption, by 0.65 eV on average, and was usually too narrow.", "The remaining notes are on the crystal's structure and ground state.", "The gap in r²SCAN is typically 20 to 30% too narrow, by our tests."], "values": {"refractive_index_at_long_wavelengths": 1.54, "electronic_permittivity": 2.37, "refractive_index_at_589_nm": 1.55, "refractive_index_at_589_nm_by_polarisation": {"at 20° from b": 1.53, "at 15° from c": 1.55, "at 21° from a": 1.56}, "birefringence_at_long_wavelengths": 0.027, "birefringence_at_589_nm": 0.028, "abbe_number": 84, "onset_of_direct_absorption_at_1_per_μm_eV": 8.18, "onset_above_band_gap_eV": 0.96, "onset_of_direct_absorption_at_10_per_μm_eV": 9.01, "direct_absorption_at_589_nm_per_μm": 0, "efficiency_of_an_ideal_solar_cell_0.5_μm_thick_by_direct_absorption_percent": 0.0}, "measured": ["Measured on H7KCa2(PO4)4(H2O)2 (phase not stated): refractive index 1.53 (at 589 nm, middle principal value)."], "structure": {"cell": {"a": 5.65, "b": 6.231, "c": 12.24, "alpha": 76.39, "beta": 84.56, "gamma": 65.21}, "sites": [["K", "1a", -0.0097, -0.0017, 0.0141], ["Ca", "1a", 0.5106, 0.6839, 0.5696], ["Ca", "1a", 0.513, 0.2771, 0.3705], ["H", "1a", 0.1303, 0.056, 0.2669], ["H", "1a", 0.1415, 0.3958, 0.6577], ["H", "1a", 0.2859, 0.3084, 0.1684], ["H", "1a", 0.4679, 0.0413, 0.1713], ["H", "1a", 0.4682, 0.0083, 0.9491], ["H", "1a", 0.486, 0.4714, 0.9648], ["H", "1a", 0.5412, 0.9192, 0.7639], ["H", "1a", 0.7862, 0.6779, 0.7738], ["H", "1a", 0.8747, 0.5687, 0.2787], ["H", "1a", 0.8881, 0.9171, 0.6717], ["H", "1a", 0.9564, 0.4946, 0.9875], ["P", "1a", 0.0083, 0.7701, 0.3708], ["P", "1a", 0.0139, 0.193, 0.5655], ["P", "1a", 0.3326, 0.3723, 0.8333], ["P", "1a", 0.6259, 0.6149, 0.1093], ["O", "1a", 0.0413, 0.5788, 0.2993], ["O", "1a", 0.048, 0.947, 0.6502], ["O", "1a", 0.0637, 0.5307, 0.8686], ["O", "1a", 0.2577, 0.6623, 0.4367], ["O", "1a", 0.2694, 0.1251, 0.5041], ["O", "1a", 0.3664, 0.1529, 0.2208], ["O", "1a", 0.3766, 0.4147, 0.7077], ["O", "1a", 0.3779, 0.0937, 0.8724], ["O", "1a", 0.4149, 0.5672, 0.0634], ["O", "1a", 0.5509, 0.3911, 0.8949], ["O", "1a", 0.5851, 0.8811, 0.0653], ["O", "1a", 0.6404, 0.5484, 0.237], ["O", "1a", 0.6618, 0.8097, 0.7185], ["O", "1a", 0.7534, 0.8393, 0.4327], ["O", "1a", 0.763, 0.3026, 0.5005], ["O", "1a", 0.9035, 0.4464, 0.0681], ["O", "1a", 0.9764, 0.0145, 0.2832], ["O", "1a", 0.9777, 0.3863, 0.6364]], "relaxed_in": "r²SCAN", "starting_structure": "a calculated one from the Materials Project"}, "ground_state": {"method": "r²SCAN", "program": "dft", "energy_above_hull_meV_per_atom": 1, "magnetic_order": "none"}, "notes_on_the_results": {"notes": ["Every transition is moved up by 1.15 eV, which makes the least direct gap 7.27 eV, as in HSE06. The band gap in HSE06 is 7.22 eV, and without phonons nothing is absorbed between the two.", "The transition across r²SCAN's least direct gap, at Γ, is forbidden or nearly so: its Kane energy 2|p|²/m is under 0.01 eV. The first transition at that point whose mean Kane energy is 1 eV or more lies 1.31 eV higher.", "Direct absorption that is under 1 per μm, but can still matter in a thick piece, begins at the least direct gap of 7.27 eV.", "Some polarisation reaches 1 per μm at 7.94 eV, and at 8.58 eV all of them do, a spread of 0.64 eV. The first polarisation lies at 14° from b and the last at 50° from b, 62° apart.", "Up to 14 eV, the mean ε₂, smoothed, has a peak of 2.6 at 11.3 eV."]}, "run_times": {"this_property": ["HSE06 single point with band energies (36 atoms, 18 k-points, bands at 6 k-points): 46 s on 16 vCPUs (AMD EPYC).", "r²SCAN single point with independent-particle optics, 2 runs (36 atoms, 60 k-points): 36 s (1 k-point for the optics, 75 empty bands) and 8.1 min (106 empty bands) on 16 vCPUs (AMD EPYC).", "Together these used 2.5 vCPU-hours."]}}